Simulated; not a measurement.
{"formula": "Ba2Sn3", "space_group": "Cmce", "property": "Bader charges", "method": {"name": "r²SCAN, with Bader's analysis of the density", "program": "our DFT code", "known_error": "In our tests on over 100 crystals, our DFT code's and VASP's mean charges of an element differed by 0.01 e in the median, and by about 0.3 e at most, in perchlorates, where our DFT code's match a calculation with all the electrons."}, "notes": ["Sites are numbered by element in the order of the structure's list, and are given only where an element's atoms differ by 0.05 e or more.", "A Bader charge is not an oxidation state: in a salt it's usually smaller, and in an alloy it also counts how the atoms share the space.", "Our own script averages the atoms' charges, and gives any maximum of the density on a bond between two like atoms of a non-metal or metalloid to those atoms.", "Electrons between the atoms, as in an electride, count as an atom's unless the density has a maximum there.", "The values leave out spin–orbit coupling."], "structure": {"cell": {"a": 6.635, "b": 11.927, "c": 8.986}, "sites": [["Ba", "8f", 0, 0.1529, 0.4], ["Sn", "4a", 0, 0, 0], ["Sn", "8e", 0.25, 0.3978, 0.25]], "relaxed_in": "r²SCAN", "starting_structure": "a calculated one from the Alexandria database"}, "values": {"mean_charges_e": {"Ba": 1.18, "Sn": -0.79}, "charges_of_unlike_sites_e": {"Sn1": -0.66, "Sn2": -0.85}, "mean_basin_volumes_Å3": {"Ba": 31.0, "Sn": 38.6}}, "ground_state": {"method": "r²SCAN", "program": "our DFT code", "energy_above_hull_meV_per_atom": 88, "magnetic_order": "none"}, "run_times": {"this_property": ["Our DFT code, r²SCAN single point with Bader charges (10 atoms, 240 k-points): 30 s on 4 vCPUs (AMD EPYC)."]}}